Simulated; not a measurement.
{"formula": "SrWO4", "space_group": "I4_1/a", "property": "relaxed structure and ground state", "method": {"name": "SCAN", "program": "VASP 6.6.1", "in_general": "The crystal is relaxed with density functional theory in VASP, a plane-wave PAW code, using SCAN, a meta-GGA functional, with spin. DFT starts from a learned potential's guess (PET-MAD or PET-OMat) where that lies near the starting structure, and from the starting structure too where the guess goes far. A few collinear magnetic orders are tried wherever a moment survives, and the relaxation keeps the starting symmetry unless such an order lowers it. All this is at 0 K, for perfectly ordered crystals, without zero-point energy, spin–orbit coupling, a Hubbard U or long-range dispersion forces. VASP gives the energies, forces and stresses, and our own optimiser moves the atoms and the cell, with the stress corrected for the finite cutoff."}, "structure": {"origin_choice": 2, "cell": {"a": 5.402, "c": 11.87}, "sites": [["Sr", "4a", 0, 0.25, 0.125], ["W", "4b", 0, 0.25, 0.625], ["O", "16f", 0.1438, 0.0153, 0.7076]], "relaxed_in": "SCAN", "starting_structure": "a calculated one from the Materials Project", "before_relaxation": {"space_group": "I4_1/a", "origin_choice": 2, "cell": {"a": 5.44, "c": 11.94}, "sites": [["Sr", "4a", 0, 0.25, 0.125], ["W", "4b", 0, 0.25, 0.625], ["O", "16f", 0.1422, 0.0144, 0.708]]}}, "values": {"volume_Å3_per_atom": 14.43, "density_g_per_cm3": 6.43, "formation_energy_eV_per_atom": -2.883, "band_gap_eV": 4.96, "least_direct_gap_eV": 4.96, "magnetic_order": "none"}, "notes_on_the_results": {"notes": ["Relaxed SrWO₄: space group I4_1/a, 12 atoms in the primitive cell, 14.43 Å³ per atom, 6.43 g/cm³", "Neighbours: Sr has 8 O (4 at 2.57 and 4 at 2.59 Å) [SrO₈ triangular dodecahedron]. W has 4 O at 1.78 Å [WO₄ tetrahedron]. O has 1 W at 1.78 Å and 2 Sr at 2.57 and 2.59 Å. The shortest Sr–W distance is 3.82 Å.", "Formation energy: −2.883 eV per atom, from fcc Sr (space group Fm-3m, ferromagnetic in SCAN, unlike the real metal), bcc W (space group Im-3m) and O₂ molecules.", "Magnetism: no moments survive from a start with parallel spins.", "Band gap (SCAN): 4.96 eV, direct, at Γ."]}, "run_times": {"this_calculation": ["VASP, SCAN single point, 2 runs (12 atoms): 2.5 min (32 k-points, spin-polarised, light settings) and 3.9 min (128 k-points) on 4 vCPUs (AMD EPYC).", "The learned potential PET-OMat, finite-difference Hessian to precondition DFT's relaxation (12 atoms): 8 s on 4 vCPUs (Intel Xeon).", "VASP, SCAN relaxation (12 atoms, 32 k-points, 5 steps): 7.8 min on 4 vCPUs (AMD EPYC).", "VASP, SCAN single point with band energies (12 atoms, 75 k-points, bands at 52 k-points): 6.5 min on 4 vCPUs (AMD EPYC).", "Together these used 83 vCPU-minutes."]}}